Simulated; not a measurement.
{"fragment": "SiH3SiH2", "formula": "Si2H5", "covered_by": "F*, 20 in the cell, or 14.8 a nm²", "face": "Mo₃Si(110)", "about": "Part of a network of reactions for the thermal atomic layer deposition of Mo3Si on itself. The slab was cut from the crystal at rev-vdW-DF2's lattice (a = 4.891 Å), and is 6.7 Å thick, with its lowest 44% of atoms held and Si outermost. In rev-vdW-DF2 it had the lowest surface energy of 15 endings of 5 low-index faces that aren't polar, each in its smallest cell, at chemical potentials midway between those of the film's equilibria with its two neighbouring solids. In rev-vdW-DF2's tests of this slab with Cl, CO and an adatom, a finer k-mesh than the energies' moved an energy of adsorption by up to 0.008 eV (0.5%), a wider cell (where the site was the same) by 0.005 eV (0.3%), and more held layers by 0.05 eV (3.1%), where the percentages are of those energies' mean size.", "method": "Plane-wave PAW DFT in our DFT code. rev-vdW-DF2 made the structures and vibrations, from starts that learned potentials proposed, and r²SCAN+rVV10, optB88-vdW and RPBE are single points on those structures. optB88-vdW is close kin to rev-vdW-DF2, so their agreement shows little. RPBE has no dispersion, so it binds large fragments too weakly, to the slab and to each other. A star marks what is adsorbed. Energies are electronic, with no zero-point energy unless they say so. PET-MAD ran with D3 dispersion. The slab is Mo48Si24, with its lowest 32 atoms held, in a cell of 1.35 nm² by 25 Å, with a dipole correction. Its k-mesh is 2×2 shifted for structures and 3×3 shifted for energies, which are extrapolated from a Gaussian smearing of 0.2 eV. Each energy had a search for lower electronic states. rev-vdW-DF2's also tested for a magnet, and the other methods have spin only where it found one. In a bond or a structure the slab's atoms are marked (s) and the layer's (l), and z is from the slab's highest atom under the layer alone. Atoms count as bonded within 1.22 times the sum of their covalent radii plus 0.1 Å, and hollows of different stacking aren't told apart. Wavenumbers are with the slab held still, so by the reduced mass the stretch of a bond to one of its atoms is too low, by up to about half where that atom is much the lighter. The layer is held still too, so the stretch of a heavy atom's bond to one of its light atoms can be several times too low. The layer's copies are spectators, and whatever the equation names is added to them. Every structure has that same count, which stay whole on the slab but are arranged anew, and its energy is taken against the layer alone, as its own search arranged it, which needn't be the lowest way. What is added can squeeze the spectators into the rest of a small cell, which can cost more than on a wide face at this coverage. Only a metal atom that is added, bare or in a complex, may bond to spectators, and not if one of its ligands is their like. Any other bond to one counts as another species, and so as another step. Whether such a layer would form, or last at a process's temperature, isn't tested here.", "the_layer_alone_in_rev-vdW-DF2": {"copies_by_their_bonds": {"F to 1 Mo and 1 Si": 13, "F to 1 Si": 7}, "it_rebuilds_the_face": "It moves atoms of the slab by up to about 1.2 Å."}, "known_errors": ["Against 9 binding energies of H, O and small molecules on Ru, Rh and Ir, derived from measurements, the mean absolute error was 0.33 eV (29% of the mean size) in rev-vdW-DF2, 0.49 (43%) in r²SCAN+rVV10, 0.33 (29%) in optB88-vdW and 0.29 (25%) in RPBE. In rev-vdW-DF2, all of them were too strong. RPBE's error is mostly that of NH₃ and two alkanes, which it binds too weakly or not at all. In rev-vdW-DF2, 7 differences between them of over 0.2 eV (0.61 on average) were 25% off, and 100% had the right sign. So rev-vdW-DF2 missed our pass mark (0.2 eV and 25%, with differences under 50% off and 85% right in sign). Trends between faces are barely tested. No measured case had a halogen, a precursor or a large ligand, or was on Mo or a compound.", "That check is of clean faces. Among spectators only two values were checked, water's binding among O on Ru and CO's barrier to burning among O on Rh (with 0.44 of a layer, against the measured 0.5), and the mean absolute error was 0.18 eV (20% of the mean size) in rev-vdW-DF2, 0.33 (37%) in r²SCAN+rVV10, 0.18 (21%) in optB88-vdW and 0.27 (30%) in RPBE. These are too few for a pass.", "A lower arrangement may exist. A fragment that is no step's reactant has seldom had such a start.", "Of 161 random states and tops on covered faces, a search twice as long from another seed found one lower by over 0.1 eV for 29 (18%), by 1.12 eV at most, and only a higher one for 25. It found one for 1 of the 2 that had none.", "In 14 random cases with no spin in the narrower cells, VASP's r²SCAN+rVV10 gave the saddles' heights over their two ends within 0.008 eV of this program's on average (1.0% of their mean size), and 0.04 eV at worst."], "search": "The learned potential PET-MAD relaxed 120 starts, and then 64 changes to the lowest. Some were set aside, as a spectator rose out of contact with the slab (28 starts); one of the slab's atoms left its site (22 starts); it broke up (11 starts); it bonded to a spectator (7 starts). Another learned potential relaxed the lowest again. DFT relaxed 5 of the proposed structures.", "reaction": "2 SiH4(g) → SiH3SiH2* + 1.5 H2(g)", "its_energy_eV": {"covered": {"rev-vdW-DF2": -0.12, "r²SCAN+rVV10": -0.24, "optB88-vdW": -0.22, "RPBE": 0.98, "range": "1.22 eV, 313% of their mean size (0.12 eV without RPBE)", "signs": "differ, but only by RPBE's"}, "clean": {"rev-vdW-DF2": -1.93, "r²SCAN+rVV10": -2.07, "optB88-vdW": -1.66, "RPBE": -1.08}}, "rise_from_the_clean_face_eV": {"rev-vdW-DF2": 1.81, "r²SCAN+rVV10": 1.84, "optB88-vdW": 1.44, "RPBE": 2.06, "range": "0.62 eV, 35% of their mean size (0.40 eV without RPBE)", "signs": "agree"}, "in_rev-vdW-DF2": {"bonded": "Si to 2 Mo and 1 Si; H to 1 Mo (×2)", "bonded_on_the_clean_face": "Si to 2 Mo and 1 Si; H to 1 Mo (×2); Si to 2 Mo and 2 Si", "bonds_to_the_slab_Å": {"Si1–Si(s)": [2.3], "Si1–Mo(s)": [2.76, 2.77], "H2–Mo(s)": [1.92], "H3–Mo(s)": [2.14]}, "own_bonds_Å": {"Si1–H2": 1.57, "Si1–H3": 1.54, "Si1–Si4": 2.36, "Si4–H5": 1.49, "Si4–H6": 1.48, "Si4–H7": 1.49}, "bader_charge_e": 0.13, "bader_charges_e": {"Si1": 0.82, "H2": -0.56, "H3": -0.58, "Si4": 2.29, "H5": -0.62, "H6": -0.61, "H7": -0.61}, "work_function_eV": {"the_layer_alone": 6.29, "with_it": 5.38}, "wavenumbers_cm-1": "43 65 92 129 193 271 433 473 496 640 703 796 822 901 907 1177 1678 1919 2173 2195 2213", "to_the_nearest_spectators_Å": ["H3–F(l) 2.29", "H3–F(l) 2.49", "H2–F(l) 2.66"], "structure_Å": "Si1 0.00 0.00 0.91; H2 1.12 1.07 0.62; H3 -1.26 0.86 0.76; Si4 0.53 -0.80 3.06; H5 0.42 0.34 4.01; H6 -0.41 -1.90 3.39; H7 1.94 -1.27 2.92; Mo(s) -1.42 0.70 -1.36; Mo(s) 1.49 0.87 -1.25; Si(s) -0.02 -1.52 -0.82; F(l) -3.03 2.27 0.37; F(l) -3.38 0.06 -0.28; F(l) 2.75 3.08 1.24"}, "notes_on_the_results": {"doubts": ["SiH3SiH2*, with the layer, moves an atom of the slab by about 1.29 Å, so it doesn't simply lie on the face as that was cut."]}, "run_times": ["a search for a fragment's layers with the learned potential PET-MAD (104 atoms): 5,550 s on 16 vCPUs (AMD EPYC).", "anneals by molecular dynamics, and relaxations with a learned potential, and not DFT (92 atoms): 136 s on one shared H100.", "relaxations with a learned potential, and not DFT, 2 runs (92 to 99 atoms): 2 to 4 s each on one shared H100.", "rev-vdW-DF2 relaxation of a slab in our DFT code, 10 runs (92 to 99 atoms): 102 to 682 s each on 16 vCPUs (AMD EPYC, Intel Xeon).", "rev-vdW-DF2 single point on a slab in our DFT code, with a search for lower electronic states, 4 runs (92 to 99 atoms): 50 to 447 s each on 16 vCPUs (AMD EPYC, Intel Xeon).", "a search for a fragment's poses with the learned potential PET-MAD (79 atoms): 148 s on 16 vCPUs (AMD EPYC).", "a search for a fragment's poses among spectators with the learned potential PET-MAD (99 atoms): 1,053 s on 16 vCPUs (Intel Xeon).", "r²SCAN+rVV10 single point on a slab in our DFT code, with a search for lower electronic states, 2 runs (92 to 99 atoms): 194 to 520 s each on 16 vCPUs (AMD EPYC, Intel Xeon).", "optB88-vdW single point on a slab in our DFT code, with a search for lower electronic states, 2 runs (92 to 99 atoms): 52 to 208 s each on 16 vCPUs (AMD EPYC, Intel Xeon).", "RPBE single point on a slab in our DFT code, with a search for lower electronic states, 2 runs (92 to 99 atoms): 55 to 86 s each on 16 vCPUs (AMD EPYC, Intel Xeon).", "rev-vdW-DF2 force constants of an adsorbate by finite differences in our DFT code, 2 runs (99 atoms): 627 to 688 s each on 16 vCPUs (Intel Xeon)."]}